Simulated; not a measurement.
{"formula": "DyCu3Fe4O12", "space_group": "Im-3", "property": "altermagnetism and spin splitting", "method": {"name": "r²SCAN+U (U = 3 eV on Cu and 2.5 eV on Fe)", "program": "our DFT code", "known_error": "Its classing of a given order agreed with a second analysis for all 137 antiferromagnets in our tests, so it is as sure as the calculated order and structure."}, "notes": ["In the calculated order, spins are opposed in all of the Fe–Fe pairs at 3.68 Å and in none at 5.21 Å. The real crystal's pattern can be another.", "The class leaves out the moments of the 4f electrons that are held in the core, and so holds only while those have no order of their own.", "The remaining notes are on the crystal's structure and ground state.", "The measured crystal that matches it was made under high pressure, and may be only metastable at normal pressure.", "Dy is calculated as trivalent, with its 4f electrons held in the core, so their moment and levels are left out. Its PAW file is pslibrary's, regenerated with an added f projector that was set by agreement with VASP.", "In our tests on oxides, the gap in r²SCAN with a U missed measured ones by 0.5 eV on average, and was about as often too wide as too narrow.", "r²SCAN+U can choose the wrong magnetic order, or give one to a crystal that really has none."], "structure": {"cell": {"a": 7.364}, "sites": [["Dy", "2a", 0, 0, 0], ["Cu", "6b", 0, 0.5, 0.5], ["Fe", "8c", 0.25, 0.25, 0.25], ["O", "24g", 0, 0.1651, 0.3073]], "relaxed_in": "r²SCAN+U (U = 3 eV on Cu and 2.5 eV on Fe)", "starting_structure": "a measured one from the Crystallography Open Database"}, "values": {"is_altermagnet_without_4f_moments": false, "largest_spin_moment_within_a_sphere_without_4f_moments_μB": 3.9, "best_other_order_less_best_altermagnet_meV_per_magnetic_atom": -58}, "ground_state": {"method": "r²SCAN+U", "program": "our DFT code", "energy_above_hull_meV_per_atom": 46, "magnetic_order_without_4f_moments": "antiferromagnetic"}, "notes_on_the_results": {"notes": ["It isn't an altermagnet, since a translation takes one spin's atoms to the other's, which makes the two spins' bands the same at every k-point. Of the orders that were searched, the best altermagnet lies 58 meV per Fe higher. That compares the best order of each sort on the structure and k-points of the search's rougher runs, and so leaves out what each gains by relaxing."]}}